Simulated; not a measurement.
{"material": "amorphous SiO₂/largely crystalline HfO₂ with an oxide layer of Lu, at 3.6×10¹⁴ cations/cm²", "family": "thinner and thicker dipole layers between amorphous silica and largely crystalline hafnia", "design": {"dopant": "Lu", "codopant": null, "share": 50, "cations": 4}, "added_cations_1e14_per_cm2": {"Lu": 3.63}, "method": "Learned potentials made this structure. NEP89 quenched the two films, and PET-MAD relaxed them, and then, with every mass set to 25 u, melted the middle of the stack at 5000 K, held it at 3200 K for 4.5 ps, cooled it to 1400 K in 9 ps and then to 100 K, and relaxed it. r²SCAN at 500 eV (PAW, Γ point, dipole correction) then relaxed it for up to 12 steps, towards 0.12 eV/Å. Atoms tagged 0 stayed where the potentials put them, and those tagged 2 moved as one body. The undoped stacks' and crystalline oxides' values were calculated beforehand in the DFT code, with the same PAW files. A threshold shift is the vacuum step of a blank, which is the same stack with a layer of HfO₂, less this stack's. The blank's layer has as many cations as this one. What HSE06 adds to the blank is taken from a blank with eight. No cell was tested for whether bonds still join the silica to the hafnia.", "check_against_measurements": "At this dose the method failed its check. With La, Al and Y, mean shifts from the blank were 0.165 V off, where predicting no shift gives 0.166, though the three came out in the measured order. From the stack with no layer, which wasn't the check's zero, they were 0.05 V off. The measured values were interpolated or scaled from other doses, and the other elements and quantities are unchecked at this one. No measured shift was compared for Lu.", "limits": "There is no silicon channel, gate metal or fixed charge, and the layer was put at the interface by hand. The potentials have no explicit long-range electrostatics. PET-MAD's energies favour large dipoles more than r²SCAN's do, so it probably exaggerates differences between layers. The slab's free faces can set its gap. The melt's height is fixed by an assumed volume for each oxide, which the added thickness mostly repeats.", "note": "This is one small glass. Its step scatters from glass to glass by 0.6 to 1.2 V, depending on the layer, so only the mean of many is a prediction. A state's shares are as the DFT code divides it among the atoms, and another division would give other shares.", "zero_of_the_shifts": "The blank only adds HfO₂ to HfO₂, which should shift nothing, yet its vacuum step lies 0.21 ± 0.05 V from that of the stack with no layer, for an unknown cause. So the zero of these shifts is unsure by about that much, and those from the blank were mostly more negative than the measured ones. This layer's mean shift is negative from the blank and positive from the stack with no layer, so the calculation doesn't show which way it moves a threshold.", "threshold_shift_of_all_cells_V": {"mean": -0.047, "standard_error": 0.087, "cells": 128, "mean_from_the_stack_with_no_layer": 0.166}, "r2SCAN": {"vacuum_step_hafnia_less_silica_eV": 0.38, "slab_gap_eV": 3.893, "highest_filled_state_shares": {"O": 0.96, "Si": 0.0, "Hf": 0.04, "Lu": 0.0}, "lowest_empty_state_shares": {"O": 0.66, "Si": 0.29, "Hf": 0.03, "Lu": 0.01}, "threshold_shift_V": -1.569, "largest_force_left_eV_per_angstrom": 0.075, "dopants": {"Lu": {"effective_coordination_number": 4.71, "oxygen_bond_angstrom": 2.195, "share_of_its_oxygens_on_Si": 0.35, "share_of_its_oxygens_on_Hf": 0.76}}, "Si_O_Si_bridges": 42, "oxygens_on_one_Si": 11, "O_O_bonds": 0}, "structure_from_the_learned_potentials": {"cell_angstrom": [10.5, 10.5, 28.0], "elements": "O O Si O O O O O O O Si O O O Si Si O O Si Si O O Si Si O O Si O Si Si O Si Si Si Si Si O Si Si O Si O Si O O O O O Si O O O O O O Si O O O O O O O Si O O Si O O O O O O Hf Hf Hf O O O Hf O O O O O Hf O O O Hf Hf Hf O O O Hf O O O O O Hf O O O O O O O Hf O O O O Hf O Hf O O Hf Hf O O O Hf O O O O O Hf O Hf Hf Hf Hf O Hf O O O Hf O Hf O O Lu O O Lu O Lu Lu O", "tags": "1010001011010010111101101000001110001111111110101111000010000010000101112211222121112211111212222121121221212212111112122111222222211112111222211111111111", "positions_angstrom": [[8.575, 8.703, 10.127], [10.096, 2.97, 6.191], [1.112, 9.817, 11.358], [10.276, 7.886, 8.314], [8.275, 9.634, 7.671], [0.673, 5.413, 7.432], [8.493, 5.256, 10.261], [6.567, 9.819, 5.526], [1.452, 6.635, 9.874], [4.152, 9.928, 13.076], [7.968, 6.648, 6.54], [8.378, 6.584, 14.634], [10.433, 0.871, 7.735], [6.603, 4.826, 8.532], [9.565, 7.555, 13.946], [10.237, 1.318, 6.181], [4.707, 4.686, 13.192], [4.147, 0.268, 16.487], [9.763, 2.819, 12.87], [1.614, 4.064, 11.753], [8.426, 7.992, 5.684], [4.045, 1.313, 11.102], [8.488, 4.924, 14.858], [3.906, 7.888, 8.09], [0.866, 2.913, 12.597], [9.047, 0.356, 5.556], [1.273, 0.52, 8.566], [5.052, 3.951, 6.71], [8.095, 9.594, 6.058], [8.754, 8.41, 8.622], [7.062, 4.275, 15.048], [2.686, 7.431, 10.587], [3.325, 2.285, 10.013], [2.573, 0.771, 6.026], [4.541, 2.48, 7.161], [5.128, 10.182, 6.191], [1.926, 8.421, 11.66], [3.654, 5.829, 12.83], [8.775, 8.934, 11.713], [9.305, 7.503, 12.355], [7.116, 5.86, 9.719], [2.107, 5.145, 12.91], [3.468, 0.776, 12.546], [2.896, 3.597, 10.875], [3.95, 7.246, 13.581], [2.347, 10.496, 7.462], [9.546, 4.89, 16.102], [4.578, 6.407, 7.941], [9.536, 4.014, 10.208], [0.47, 4.542, 10.708], [6.344, 6.828, 10.621], [9.094, 2.897, 11.337], [7.896, 7.128, 8.109], [5.435, 1.147, 6.873], [3.135, 2.264, 6.365], [9.962, 4.317, 7.153], [7.396, 9.458, 12.241], [4.354, 2.448, 8.768], [2.32, 7.533, 7.851], [6.473, 6.124, 6.183], [8.878, 5.3, 6.43], [1.109, 0.936, 5.346], [3.749, 8.313, 9.664], [0.96, 6.769, 8.326], [9.624, 3.639, 8.6], [4.681, 8.892, 7.076], [5.628, 5.337, 7.333], [1.915, 1.796, 9.341], [3.78, 10.468, 5.267], [10.095, 9.887, 11.874], [9.363, 4.257, 13.636], [1.045, 9.943, 9.735], [5.766, 5.564, 20.722], [7.02, 2.062, 22.304], [8.327, 2.002, 17.954], [6.116, 0.297, 15.805], [8.489, 5.566, 20.909], [5.766, 2.063, 20.722], [5.728, 0.314, 22.679], [1.07, 5.078, 15.424], [5.727, 7.319, 22.678], [2.494, 2.28, 17.68], [2.756, 6.108, 15.48], [8.093, 0.562, 16.292], [0.474, 3.815, 22.67], [9.605, 7.315, 21.197], [6.186, 1.589, 14.314], [9.932, 7.338, 19.091], [4.589, 3.926, 19.067], [2.632, 1.634, 15.611], [9.881, 0.271, 15.325], [7.023, 9.061, 22.304], [6.36, 1.612, 17.596], [3.241, 2.065, 20.918], [5.769, 9.06, 20.72], [9.603, 3.815, 21.196], [0.474, 0.314, 22.671], [3.628, 6.328, 11.276], [8.49, 9.064, 20.91], [1.497, 10.396, 18.479], [1.461, 10.484, 15.18], [4.353, 7.317, 21.208], [9.411, 0.467, 19.066], [8.17, 7.313, 22.727], [2.915, 3.815, 22.73], [4.288, 7.298, 18.99], [5.727, 3.817, 22.679], [9.876, 3.353, 18.954], [8.168, 3.815, 22.722], [1.766, 9.064, 22.304], [9.739, 9.068, 16.826], [0.473, 7.314, 22.671], [7.638, 6.546, 17.788], [10.188, 1.715, 16.923], [4.524, 2.179, 18.152], [1.287, 5.412, 17.433], [0.84, 1.793, 18.61], [0.517, 5.559, 20.714], [7.53, 3.904, 18.254], [1.767, 5.562, 22.302], [7.022, 5.565, 22.303], [1.532, 3.226, 15.264], [4.265, 0.42, 19.131], [4.366, 2.89, 16.134], [9.604, 0.316, 21.198], [3.238, 9.067, 20.918], [2.914, 0.315, 22.733], [3.239, 5.566, 20.916], [0.513, 2.063, 20.716], [8.17, 0.313, 22.725], [4.355, 0.316, 21.209], [3.045, 8.212, 16.888], [6.198, 5.354, 18.548], [10.442, 9.221, 18.623], [4.388, 9.214, 18.133], [4.355, 3.817, 21.207], [4.986, 5.582, 17.025], [5.37, 3.331, 14.517], [6.189, 9.214, 17.462], [0.516, 9.06, 20.716], [8.487, 2.064, 20.91], [1.768, 2.064, 22.302], [2.913, 7.315, 22.731], [3.205, 6.26, 17.463], [9.479, 1.578, 13.833], [0.522, 7.064, 14.483], [7.763, 8.187, 16.41], [6.328, 8.997, 14.899], [1.908, 0.447, 12.163], [9.585, 5.398, 18.239], [9.201, 9.039, 14.437], [2.467, 8.237, 14.814], [5.694, 8.559, 12.939], [3.528, 1.893, 13.744]]}, "structure_after_r2SCAN": {"cell_angstrom": [10.5, 10.5, 28.0], "elements": "O O Si O O O O O O O Si O O O Si Si O O Si Si O O Si Si O O Si O Si Si O Si Si Si Si Si O Si Si O Si O Si O O O O O Si O O O O O O Si O O O O O O O Si O O Si O O O O O O Hf Hf Hf O O O Hf O O O O O Hf O O O Hf Hf Hf O O O Hf O O O O O Hf O O O O O O O Hf O O O O Hf O Hf O O Hf Hf O O O Hf O O O O O Hf O Hf Hf Hf Hf O Hf O O O Hf O Hf O O Lu O O Lu O Lu Lu O", "tags": "1010001011010010111101101000001110001111111110101111000010000010000101112211222121112211111212222121121221212212111112122111222222211112111222211111111111", "positions_angstrom": [[8.532, 8.71, 10.108], [10.096, 2.97, 6.191], [1.11, 9.702, 11.317], [10.276, 7.886, 8.314], [8.275, 9.634, 7.671], [0.673, 5.413, 7.432], [8.411, 5.128, 10.333], [6.567, 9.819, 5.526], [1.495, 6.532, 9.838], [4.256, 9.76, 12.787], [7.968, 6.648, 6.54], [8.285, 6.273, 14.411], [10.433, 0.871, 7.735], [6.603, 4.826, 8.532], [9.494, 7.257, 13.779], [10.237, 1.318, 6.181], [4.604, 4.483, 13.197], [4.025, -0.236, 16.286], [9.778, 2.574, 12.746], [1.566, 3.954, 11.694], [8.426, 7.992, 5.684], [4.048, 1.285, 11.032], [8.403, 4.622, 14.683], [3.906, 7.888, 8.09], [0.873, 2.711, 12.444], [9.047, 0.356, 5.556], [1.273, 0.52, 8.566], [5.052, 3.951, 6.71], [8.095, 9.594, 6.058], [8.754, 8.41, 8.622], [6.992, 3.946, 14.814], [2.705, 7.325, 10.594], [3.312, 2.271, 9.99], [2.573, 0.771, 6.026], [4.541, 2.48, 7.161], [5.128, 10.182, 6.191], [1.893, 8.297, 11.626], [3.584, 5.66, 12.872], [8.764, 8.821, 11.71], [9.271, 7.308, 12.176], [7.09, 5.798, 9.767], [2.025, 5.002, 12.872], [3.509, 0.615, 12.429], [2.874, 3.594, 10.81], [3.862, 7.079, 13.622], [2.347, 10.496, 7.462], [9.406, 4.57, 15.959], [4.578, 6.407, 7.941], [9.494, 3.924, 10.21], [0.396, 4.503, 10.724], [6.329, 6.781, 10.672], [9.086, 2.708, 11.227], [7.896, 7.128, 8.109], [5.435, 1.147, 6.873], [3.135, 2.264, 6.365], [9.962, 4.317, 7.153], [7.379, 9.328, 12.23], [4.354, 2.448, 8.768], [2.32, 7.533, 7.851], [6.473, 6.124, 6.183], [8.878, 5.3, 6.43], [1.109, 0.936, 5.346], [3.767, 8.237, 9.683], [0.96, 6.769, 8.326], [9.624, 3.639, 8.6], [4.681, 8.892, 7.076], [5.628, 5.337, 7.333], [1.898, 1.8, 9.321], [3.78, 10.468, 5.267], [10.104, 9.748, 11.852], [9.402, 4.014, 13.517], [1.049, 9.903, 9.698], [5.555, 5.088, 20.546], [6.81, 1.586, 22.127], [8.177, 1.576, 17.794], [6.003, -0.077, 15.638], [8.278, 5.09, 20.732], [5.555, 1.586, 20.545], [5.518, -0.163, 22.502], [0.934, 4.699, 15.27], [5.516, 6.842, 22.501], [2.391, 1.785, 17.56], [2.616, 5.733, 15.359], [7.977, 0.334, 16.056], [0.263, 3.338, 22.493], [9.394, 6.838, 21.02], [6.087, 1.299, 14.218], [9.726, 6.891, 18.911], [4.383, 3.503, 18.905], [2.55, 1.255, 15.527], [9.768, -0.033, 15.168], [6.812, 8.584, 22.127], [6.231, 1.061, 17.551], [3.03, 1.589, 20.741], [5.558, 8.583, 20.544], [9.392, 3.338, 21.019], [0.264, -0.163, 22.494], [3.634, 6.236, 11.32], [8.28, 8.587, 20.733], [1.297, 9.942, 18.334], [1.362, 10.116, 15.054], [4.142, 6.841, 21.031], [9.227, 0.02, 18.887], [7.959, 6.836, 22.55], [2.704, 3.338, 22.553], [4.236, 6.776, 18.812], [5.516, 3.34, 22.502], [9.683, 2.895, 18.79], [7.957, 3.338, 22.546], [1.554, 8.587, 22.127], [9.503, 8.702, 16.659], [0.262, 6.838, 22.494], [7.457, 6.087, 17.606], [10.119, 1.308, 16.769], [4.427, 1.711, 18.09], [1.139, 4.974, 17.289], [0.701, 1.334, 18.467], [0.306, 5.082, 20.537], [7.316, 3.457, 18.076], [1.556, 5.086, 22.126], [6.811, 5.088, 22.127], [1.469, 2.866, 15.15], [4.074, -0.082, 18.966], [4.322, 2.416, 16.098], [9.393, -0.161, 21.021], [3.027, 8.59, 20.741], [2.703, -0.162, 22.556], [3.028, 5.09, 20.74], [0.302, 1.586, 20.539], [7.959, -0.164, 22.548], [4.144, -0.161, 21.032], [2.848, 7.768, 16.873], [6.001, 4.931, 18.374], [10.241, 8.772, 18.449], [4.307, 8.735, 17.988], [4.144, 3.34, 21.03], [4.831, 5.094, 16.802], [5.233, 3.007, 14.466], [6.096, 8.785, 17.286], [0.304, 8.583, 20.539], [8.276, 1.587, 20.733], [1.556, 1.587, 22.125], [2.702, 6.838, 22.554], [3.062, 5.778, 17.326], [9.48, 1.33, 13.684], [0.41, 6.743, 14.37], [7.599, 7.725, 16.245], [6.273, 8.64, 14.718], [1.939, 0.321, 12.083], [9.405, 4.95, 18.101], [9.167, 8.754, 14.238], [2.292, 7.947, 14.828], [5.674, 8.267, 12.709], [3.511, 1.666, 13.68]]}, "run_times": ["melt and quench of 2 cells with the learned potential PET-MAD, 64 runs (154 atoms): 1,735 to 4,875 s each on 4 vCPUs (AMD EPYC, Intel Xeon).", "r²SCAN relaxation, 128 runs (154 atoms): 93 to 988 s each on 16 vCPUs (AMD EPYC, Intel Xeon).", "HSE06 single point, 4 runs (154 atoms): 385 to 633 s each on 16 vCPUs (AMD EPYC, Intel Xeon)."]}